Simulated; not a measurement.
{"formula": "Bi2Sn5S8", "space_group": "P-3m1", "property": "lattice thermal conductivity", "of": {"temperature_K": 300}, "method": {"name": "harmonic phonons by finite displacements in r²SCAN+rVV10", "program": "Our DFT code for the forces and phonopy 4.13 for the interpolation, with our own scripts for the force constants and sums", "known_error": "In our tests of r²SCAN, 11 of 136 crystals with a measured structure had an imaginary mode, and in 7 crystals whose lowest mode was at 20i to 73i cm⁻¹, VASP's lay within 9 cm⁻¹ of it."}, "notes": ["The electrons are smeared by 0.15 eV, which weakens any anomaly that comes from the Fermi surface.", "In a metal an imaginary mode can depend on the functional: in our test on a compound without moments, one of about 70i cm⁻¹ in r²SCAN was a real 75 in PBEsol.", "The k-points can move a metal's low modes far: in our tests a denser mesh raised one by half in one metal, and made a large imaginary one real in another.", "The vibrations are calculated without spin–orbit coupling, which can shift them with such heavy atoms."], "caution": "Some of these results are doubtful; see the notes after them.", "structure": {"cell": {"a": 4.063, "c": 26.067}, "sites": [["Bi", "2c", 0, 0, 0.3942], ["Sn", "1a", 0, 0, 0], ["Sn", "2d", "1/3", "2/3", 0.1293], ["Sn", "2d", "1/3", "2/3", 0.741], ["S", "2c", 0, 0, 0.1935], ["S", "2d", "1/3", "2/3", 0.3223], ["S", "2d", "1/3", "2/3", 0.5524], ["S", "2d", "1/3", "2/3", 0.9355]], "relaxed_in": "r²SCAN+rVV10", "starting_structure": "a calculated one, made by putting other elements into a structure from the Materials Project or the Crystallography Open Database and relaxing it with the learned potential PET-OMat"}, "values": {"conductivity_W_per_m_K": null}, "ground_state": {"method": "r²SCAN+rVV10", "program": "our DFT code", "energy_above_hull_meV_per_atom": 72, "magnetic_order": "none"}, "notes_on_the_results": {"notes": ["No conductivity was calculated, since the Boltzmann equation needs every phonon to be real.", "The imaginary modes weren't calculated again with more k-points, although too few can make one where the bands are steep.", "There are imaginary modes at 4 of the 4 wavevectors that were calculated. The lowest calculated mode is 81i cm⁻¹ at M. It has 68% of its kinetic energy on S and 31% on Sn. S moves furthest. So the crystal, as calculated, would distort at 0 K, unless zero-point motion prevents it. Heat can make such a structure stable, which harmonic phonons can't show.", "The remaining notes are on the crystal's structure and ground state.", "The ground state's bands, in r²SCAN+rVV10, touch or overlap only slightly, and that functional can close a real gap.", "Spin–orbit coupling takes the ground state's density of states at the Fermi level from 0.01 to 0.06 per eV per atom."]}, "run_times": {"this_property": ["Our DFT code, r²SCAN+rVV10 single point, 57 runs: from 10 s (15 atoms, 200 k-points) to 84 s (30 atoms, 100 k-points) on 16 vCPUs (AMD EPYC), summing to 51 min.", "phonopy, phonon spectrum and thermal properties from given force constants (15 atoms): 2 s on 4 vCPUs (Intel Xeon).", "phonopy, phonon density of states from given force constants (15 atoms): 2 s on 4 vCPUs (Intel Xeon).", "Together these used 14 vCPU-hours."]}}